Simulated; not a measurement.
{"material": "amorphous Hf₀.₈Mg₀.₂O₁.₃₁N₀.₃₃ on GaN", "family": "amorphous insulators on GaN and silicon carbide", "design": {"channel": "GaN", "host": "Hf", "guest": "Mg", "share": 0.2, "nitrogen": 0.2}, "what": "one periodic stack of amorphous Hf₀.₈Mg₀.₂O₁.₃₁N₀.₃₃ and GaN(0001), with two interfaces", "formula": "Ga120Hf35Mg9H18N136O64", "method": "Quenched from the melt with the learned potential PET-MAD, and partly relaxed in r²SCAN with the channel's inner planes held. The barriers use this stack's line-up, HSE06 edges for the channel, and dielectric-dependent PBE0 edges for the vibrating glass. The channel is two mirrored halves, whose backs are capped with hydrogen and face each other across a gap.", "check_against_measurements": {"summary": "Barriers for holes were compared with 18 photoemission values from three groups, mostly of simple oxides on GaN. A change of insulator within one group's values was 0.63 eV off, against 1.03 eV for predicting no change, but among the metal oxides alone it was hardly better than predicting no change. Barriers for electrons failed the same check (1.6 eV off, no better than no change), and oxynitrides, the interface's own dipole and the other properties are unchecked.", "properties": {"barrier for holes": {"bar": "missed, with an error in a change of 0.63 eV, where 0.5 was allowed and predicting no change gives 1.03", "least_change_taken_as_resolved": "0.65 eV"}}, "failed": {"barrier for electrons": "an error in a change of 1.63 eV, against a bar of 0.50 and 1.60 for predicting no change"}}, "known_limit": "Against 12 measured cases on GaN and SiC, ten of this method's conduction edges were within about 0.8 eV, as often high as low. MgO's was about 3 eV too low, and that of an oxide of Al and Ti 1.5 eV too high. So a change in the barrier for electrons between insulators was no better than predicting none.", "caveats": ["By our own rule, a cell is partly crystallised if its cations' strongest Bragg peak is over half a perfect crystal's. Glassy ones have 0.15 to 0.4 of it, and some lie between.", "The hybrid's gaps of these glasses can miss those of real films by about 2 eV either way. Silica's is 9.9 eV against a measured 8.9 (Afanas'ev and Stesmans, 2000), and MgO's barriers on GaN are 2.3 eV for holes and 0.1 for electrons, against a measured 1.2 and 2.8 (Supardan and colleagues, 2019)."], "against_photoemission": "This very pair wasn't compared. In the check's HfO₂ on GaN, the barrier for holes is 0.31 eV above the median of 2 series of measurements (whose values span 1.3 eV). Nitrogen moves the valence edge, and this design may miss by another amount.", "quench_ps": 13.8, "partly_crystallised": false, "strongest_bragg_peak_of_the_cations": 0.426, "barriers_ev": {"electrons": 1.302, "holes": 0.365}, "r2scan_gap_at_one_k_point_ev": 2.338, "largest_force_left_ev_angstrom": 0.052, "structure_from_learned_potential": {"lattice_angstrom": [[9.567, 5.524, 0.0], [-9.567, 5.524, 0.0], [0.0, 0.0, 46.056]], "sites_fractional": [["Ga", 0.0009, 0.5027, 0.6072], ["Ga", 0.1697, 0.8366, 0.6101], ["Ga", 0.0028, 0.0022, 0.6093], ["Ga", 0.1708, 0.3365, 0.6081], ["Ga", 0.3353, 0.6688, 0.6094], ["Ga", 0.3338, 0.1661, 0.6085], ["Ga", 0.5024, 0.5047, 0.6079], ["Ga", 0.6703, 0.8365, 0.6089], ["Ga", 0.5001, 0.0037, 0.6098], ["Ga", 0.6712, 0.337, 0.6094], ["Ga", 0.835, 0.6701, 0.6103], ["Ga", 0.8354, 0.1673, 0.6063], ["N", 0.1695, 0.6699, 0.5955], ["N", 0.3345, 0.0011, 0.5949], ["N", 0.1692, 0.1691, 0.5953], ["N", 0.3363, 0.5039, 0.5948], ["N", 0.5027, 0.8369, 0.5962], ["N", 0.5013, 0.336, 0.5958], ["N", 0.6692, 0.6701, 0.5954], ["N", 0.8349, 0.0002, 0.5945], ["N", 0.6672, 0.1682, 0.5951], ["N", 0.8349, 0.5045, 0.5948], ["N", 0.0024, 0.8344, 0.5962], ["N", 0.0029, 0.3359, 0.5946], ["Ga", 0.1675, 0.6677, 0.5529], ["Ga", 0.3334, 0.9998, 0.5527], ["Ga", 0.1669, 0.1667, 0.5527], ["Ga", 0.3338, 0.5008, 0.5525], ["Ga", 0.5004, 0.834, 0.5532], ["Ga", 0.5002, 0.3335, 0.5529], ["Ga", 0.6675, 0.6673, 0.5528], ["Ga", 0.8335, 0.9995, 0.5523], ["Ga", 0.666, 0.1666, 0.5527], ["Ga", 0.8332, 0.5008, 0.5526], ["Ga", 0.0004, 0.8331, 0.5533], ["Ga", 0.0007, 0.3339, 0.5522], ["N", 0.0, 0.5, 0.5389], ["N", 0.1667, 0.8333, 0.5389], ["N", 0.0, 0.0, 0.5389], ["N", 0.1667, 0.3333, 0.5389], ["N", 0.3333, 0.6667, 0.5389], ["N", 0.3333, 0.1667, 0.5389], ["N", 0.5, 0.5, 0.5389], ["N", 0.6667, 0.8333, 0.5389], ["N", 0.5, 0.0, 0.5389], ["N", 0.6667, 0.3333, 0.5389], ["N", 0.8333, 0.6667, 0.5389], ["N", 0.8333, 0.1667, 0.5389], ["Ga", 0.0, 0.5, 0.4964], ["Ga", 0.1667, 0.8333, 0.4964], ["Ga", 0.0, 0.0, 0.4964], ["Ga", 0.1667, 0.3333, 0.4964], ["Ga", 0.3333, 0.6667, 0.4964], ["Ga", 0.3333, 0.1667, 0.4964], ["Ga", 0.5, 0.5, 0.4964], ["Ga", 0.6667, 0.8333, 0.4964], ["Ga", 0.5, 0.0, 0.4964], ["Ga", 0.6667, 0.3333, 0.4964], ["Ga", 0.8333, 0.6667, 0.4964], ["Ga", 0.8333, 0.1667, 0.4964], ["N", 0.1667, 0.6667, 0.4825], ["N", 0.3333, 1.0, 0.4825], ["N", 0.1667, 0.1667, 0.4825], ["N", 0.3333, 0.5, 0.4825], ["N", 0.5, 0.8333, 0.4825], ["N", 0.5, 0.3333, 0.4825], ["N", 0.6667, 0.6667, 0.4825], ["N", 0.8333, 1.0, 0.4825], ["N", 0.6667, 0.1667, 0.4825], ["N", 0.8333, 0.5, 0.4825], ["N", 0.0, 0.8333, 0.4825], ["N", 1.0, 0.3333, 0.4825], ["Ga", 0.1667, 0.6667, 0.44], ["Ga", 0.3333, 1.0, 0.44], ["Ga", 0.1667, 0.1667, 0.44], ["Ga", 0.3333, 0.5, 0.44], ["Ga", 0.5, 0.8333, 0.44], ["Ga", 0.5, 0.3333, 0.44], ["Ga", 0.6667, 0.6667, 0.44], ["Ga", 0.8333, 1.0, 0.44], ["Ga", 0.6667, 0.1667, 0.44], ["Ga", 0.8333, 0.5, 0.44], ["Ga", 0.0, 0.8333, 0.44], ["Ga", 1.0, 0.3333, 0.44], ["N", 0.0, 0.5, 0.4261], ["N", 0.1667, 0.8333, 0.4261], ["N", 0.0, 0.0, 0.4261], ["N", 0.1667, 0.3333, 0.4261], ["N", 0.3333, 0.6667, 0.4261], ["N", 0.3333, 0.1667, 0.4261], ["N", 0.5, 0.5, 0.4261], ["N", 0.6667, 0.8333, 0.4261], ["N", 0.5, 0.0, 0.4261], ["N", 0.6667, 0.3333, 0.4261], ["N", 0.8333, 0.6667, 0.4261], ["N", 0.8333, 0.1667, 0.4261], ["Ga", 0.0, 0.5, 0.3836], ["Ga", 0.1667, 0.8333, 0.3836], ["Ga", 0.0, 0.0, 0.3836], ["Ga", 0.1667, 0.3333, 0.3836], ["Ga", 0.3333, 0.6667, 0.3836], ["Ga", 0.3333, 0.1667, 0.3836], ["Ga", 0.5, 0.5, 0.3836], ["Ga", 0.6667, 0.8333, 0.3836], ["Ga", 0.5, 0.0, 0.3836], ["Ga", 0.6667, 0.3333, 0.3836], ["Ga", 0.8333, 0.6667, 0.3836], ["Ga", 0.8333, 0.1667, 0.3836], ["N", 0.1667, 0.6667, 0.3697], ["N", 0.3333, 1.0, 0.3697], ["N", 0.1667, 0.1667, 0.3697], ["N", 0.3333, 0.5, 0.3697], ["N", 0.5, 0.8333, 0.3697], ["N", 0.5, 0.3333, 0.3697], ["N", 0.6667, 0.6667, 0.3697], ["N", 0.8333, 1.0, 0.3697], ["N", 0.6667, 0.1667, 0.3697], ["N", 0.8333, 0.5, 0.3697], ["N", 0.0, 0.8333, 0.3697], ["N", 1.0, 0.3333, 0.3697], ["H", 0.3333, 1.0, 0.3476], ["H", 0.1667, 0.1667, 0.3476], ["H", 0.3333, 0.5, 0.3476], ["H", 0.5, 0.8333, 0.3476], ["H", 0.6667, 0.6667, 0.3476], ["H", 0.6667, 0.1667, 0.3476], ["H", 0.8333, 0.5, 0.3476], ["H", 0.0, 0.8333, 0.3476], ["H", 1.0, 0.3333, 0.3476], ["Ga", 0.0042, 0.5047, 0.0002], ["Ga", 0.1704, 0.8354, 0.9983], ["Ga", 0.0029, 0.9998, 0.0008], ["Ga", 0.17, 0.3366, 0.0021], ["Ga", 0.3371, 0.6698, 0.9988], ["Ga", 0.3362, 0.1691, 0.001], ["Ga", 0.5039, 0.5057, 0.9999], ["Ga", 0.6688, 0.8351, 0.0002], ["Ga", 0.5015, 0.0017, 0.9991], ["Ga", 0.6704, 0.3368, 0.0002], ["Ga", 0.8374, 0.6695, 0.9999], ["Ga", 0.8356, 0.1696, 0.0016], ["N", 0.1719, 0.6708, 0.0139], ["N", 0.3363, 0.0021, 0.0135], ["N", 0.1693, 0.1681, 0.0139], ["N", 0.3377, 0.5047, 0.0144], ["N", 0.5024, 0.8366, 0.0135], ["N", 0.5033, 0.3372, 0.0136], ["N", 0.6712, 0.6698, 0.014], ["N", 0.8356, 0.002, 0.0143], ["N", 0.6665, 0.1683, 0.0133], ["N", 0.8348, 0.5022, 0.0139], ["N", 0.004, 0.8333, 0.0138], ["N", 0.002, 0.3363, 0.0145], ["Ga", 0.1679, 0.6676, 0.0561], ["Ga", 0.3335, 0.9995, 0.0561], ["Ga", 0.167, 0.1666, 0.0566], ["Ga", 0.3343, 0.5014, 0.0565], ["Ga", 0.5, 0.8337, 0.0561], ["Ga", 0.5007, 0.3342, 0.0563], ["Ga", 0.6676, 0.6671, 0.0564], ["Ga", 0.8335, 0.9999, 0.0566], ["Ga", 0.6661, 0.1666, 0.0563], ["Ga", 0.8336, 0.5005, 0.0564], ["Ga", 0.0008, 0.8329, 0.0562], ["Ga", 0.0003, 0.3341, 0.0568], ["N", 0.0, 0.5, 0.0703], ["N", 0.1667, 0.8333, 0.0703], ["N", 0.0, 0.0, 0.0703], ["N", 0.1667, 0.3333, 0.0703], ["N", 0.3333, 0.6667, 0.0703], ["N", 0.3333, 0.1667, 0.0703], ["N", 0.5, 0.5, 0.0703], ["N", 0.6667, 0.8333, 0.0703], ["N", 0.5, 0.0, 0.0703], ["N", 0.6667, 0.3333, 0.0703], ["N", 0.8333, 0.6667, 0.0703], ["N", 0.8333, 0.1667, 0.0703], ["Ga", 0.0, 0.5, 0.1128], ["Ga", 0.1667, 0.8333, 0.1128], ["Ga", 0.0, 0.0, 0.1128], ["Ga", 0.1667, 0.3333, 0.1128], ["Ga", 0.3333, 0.6667, 0.1128], ["Ga", 0.3333, 0.1667, 0.1128], ["Ga", 0.5, 0.5, 0.1128], ["Ga", 0.6667, 0.8333, 0.1128], ["Ga", 0.5, 0.0, 0.1128], ["Ga", 0.6667, 0.3333, 0.1128], ["Ga", 0.8333, 0.6667, 0.1128], ["Ga", 0.8333, 0.1667, 0.1128], ["N", 0.1667, 0.6667, 0.1267], ["N", 0.3333, 1.0, 0.1267], ["N", 0.1667, 0.1667, 0.1267], ["N", 0.3333, 0.5, 0.1267], ["N", 0.5, 0.8333, 0.1267], ["N", 0.5, 0.3333, 0.1267], ["N", 0.6667, 0.6667, 0.1267], ["N", 0.8333, 1.0, 0.1267], ["N", 0.6667, 0.1667, 0.1267], ["N", 0.8333, 0.5, 0.1267], ["N", 0.0, 0.8333, 0.1267], ["N", 1.0, 0.3333, 0.1267], ["Ga", 0.1667, 0.6667, 0.1692], ["Ga", 0.3333, 1.0, 0.1692], ["Ga", 0.1667, 0.1667, 0.1692], ["Ga", 0.3333, 0.5, 0.1692], ["Ga", 0.5, 0.8333, 0.1692], ["Ga", 0.5, 0.3333, 0.1692], ["Ga", 0.6667, 0.6667, 0.1692], ["Ga", 0.8333, 1.0, 0.1692], ["Ga", 0.6667, 0.1667, 0.1692], ["Ga", 0.8333, 0.5, 0.1692], ["Ga", 0.0, 0.8333, 0.1692], ["Ga", 1.0, 0.3333, 0.1692], ["N", 0.0, 0.5, 0.1831], ["N", 0.1667, 0.8333, 0.1831], ["N", 0.0, 0.0, 0.1831], ["N", 0.1667, 0.3333, 0.1831], ["N", 0.3333, 0.6667, 0.1831], ["N", 0.3333, 0.1667, 0.1831], ["N", 0.5, 0.5, 0.1831], ["N", 0.6667, 0.8333, 0.1831], ["N", 0.5, 0.0, 0.1831], ["N", 0.6667, 0.3333, 0.1831], ["N", 0.8333, 0.6667, 0.1831], ["N", 0.8333, 0.1667, 0.1831], ["Ga", 0.0, 0.5, 0.2256], ["Ga", 0.1667, 0.8333, 0.2256], ["Ga", 0.0, 0.0, 0.2256], ["Ga", 0.1667, 0.3333, 0.2256], ["Ga", 0.3333, 0.6667, 0.2256], ["Ga", 0.3333, 0.1667, 0.2256], ["Ga", 0.5, 0.5, 0.2256], ["Ga", 0.6667, 0.8333, 0.2256], ["Ga", 0.5, 0.0, 0.2256], ["Ga", 0.6667, 0.3333, 0.2256], ["Ga", 0.8333, 0.6667, 0.2256], ["Ga", 0.8333, 0.1667, 0.2256], ["N", 0.1667, 0.6667, 0.2395], ["N", 0.3333, 1.0, 0.2395], ["N", 0.1667, 0.1667, 0.2395], ["N", 0.3333, 0.5, 0.2395], ["N", 0.5, 0.8333, 0.2395], ["N", 0.5, 0.3333, 0.2395], ["N", 0.6667, 0.6667, 0.2395], ["N", 0.8333, 1.0, 0.2395], ["N", 0.6667, 0.1667, 0.2395], ["N", 0.8333, 0.5, 0.2395], ["N", 0.0, 0.8333, 0.2395], ["N", 1.0, 0.3333, 0.2395], ["H", 0.3333, 1.0, 0.2616], ["H", 0.1667, 0.1667, 0.2616], ["H", 0.3333, 0.5, 0.2616], ["H", 0.5, 0.8333, 0.2616], ["H", 0.6667, 0.6667, 0.2616], ["H", 0.6667, 0.1667, 0.2616], ["H", 0.8333, 0.5, 0.2616], ["H", 0.0, 0.8333, 0.2616], ["H", 1.0, 0.3333, 0.2616], ["O", 0.9125, 0.5056, 0.8625], ["O", 0.3477, 0.1596, 0.6491], ["Hf", 0.3645, 0.1408, 0.87], ["O", 0.3886, 0.1155, 0.7613], ["N", 0.7241, 0.4924, 0.8034], ["Mg", 0.0035, 0.4023, 0.8829], ["Hf", 0.9061, 0.6704, 0.7859], ["O", 0.3811, 0.3829, 0.9083], ["O", 0.1973, 0.2166, 0.7477], ["O", 0.1887, 0.4198, 0.7934], ["Hf", 0.6781, 0.6795, 0.9349], ["N", 0.4949, 0.6757, 0.6999], ["O", 0.8509, 0.3392, 0.9132], ["N", 0.2014, 0.029, 0.9021], ["Hf", 0.0702, 0.9626, 0.8189], ["Hf", 0.4533, 0.8732, 0.8619], ["Hf", 0.7416, 0.8224, 0.871], ["Hf", 0.5049, 0.332, 0.6697], ["O", 0.8359, 0.1717, 0.9611], ["O", 0.9916, 0.0072, 0.6483], ["O", 0.2188, 0.5924, 0.7448], ["O", 0.6813, 0.0101, 0.9138], ["O", 0.6857, 0.6275, 0.8557], ["O", 0.4959, 0.18, 0.9109], ["O", 0.8161, 0.6596, 0.6508], ["O", 0.976, 0.2287, 0.8607], ["Hf", 0.8381, 0.5076, 0.6748], ["N", 0.0519, 0.8816, 0.7775], ["Hf", 0.4894, 0.5044, 0.8732], ["O", 0.676, 0.8371, 0.6505], ["O", 0.962, 0.3315, 0.7531], ["N", 0.6552, 0.929, 0.8497], ["Mg", 0.1727, 0.6746, 0.67], ["O", 0.3615, 0.8436, 0.6987], ["Hf", 0.325, 0.9965, 0.6776], ["O", 0.8429, 0.1681, 0.647], ["Mg", 0.511, 0.8487, 0.6702], ["O", 0.6739, 0.3406, 0.9582], ["O", 0.5008, 0.0081, 0.6507], ["Mg", 0.6756, 0.1703, 0.6677], ["O", 0.4792, 0.1894, 0.6998], ["Hf", 0.6682, 0.6773, 0.6798], ["O", 0.5268, 0.345, 0.8611], ["Hf", 0.222, 0.9332, 0.7527], ["Hf", 0.3367, 0.5081, 0.6771], ["Hf", 0.5077, 0.3437, 0.9362], ["N", 0.3463, 0.6756, 0.9566], ["O", 0.734, 0.278, 0.8302], ["N", 0.8524, 0.865, 0.9091], ["N", 0.5428, 0.6905, 0.9002], ["O", 0.1473, 0.4973, 0.8519], ["Hf", 0.7265, 0.4526, 0.8453], ["O", 0.6729, 0.5049, 0.9123], ["O", 0.8879, 0.5295, 0.7546], ["Mg", 0.7615, 0.8651, 0.7463], ["Hf", 0.2616, 0.6417, 0.7877], ["O", 0.2456, 0.021, 0.8371], ["O", 0.6901, 0.0338, 0.6931], ["O", 0.1596, 0.4974, 0.6934], ["O", 0.9765, 0.7472, 0.829], ["Hf", 0.5614, 0.5607, 0.7887], ["O", 0.4026, 0.4927, 0.8345], ["O", 0.4811, 0.0546, 0.8583], ["O", 0.494, 0.4246, 0.7589], ["O", 0.3663, 0.3604, 0.6973], ["Hf", 0.8486, 0.0124, 0.9387], ["Mg", 0.0032, 0.334, 0.9416], ["Hf", 0.8321, 0.3599, 0.7867], ["Hf", 0.021, 0.507, 0.7273], ["O", 0.0068, 0.1769, 0.9163], ["N", 0.3322, 0.8387, 0.7658], ["O", 0.1933, 0.8441, 0.6502], ["O", 0.0093, 0.6693, 0.9123], ["O", 0.2136, 0.9878, 0.712], ["N", 0.6772, 0.342, 0.6501], ["Mg", 0.0091, 0.8427, 0.9346], ["Hf", 0.7914, 0.1514, 0.729], ["O", 0.0164, 0.6411, 0.6984], ["O", 0.3582, 0.1743, 0.9601], ["O", 0.8363, 0.6681, 0.9579], ["O", 0.1619, 0.4943, 0.9136], ["N", 0.0047, 0.5154, 0.9597], ["Mg", 0.6812, 0.1753, 0.9332], ["Hf", 0.0018, 0.3302, 0.6708], ["O", 0.3411, 0.6706, 0.6499], ["N", 0.0404, 0.5706, 0.7998], ["O", 0.9377, 0.9595, 0.8527], ["O", 0.0983, 0.1584, 0.8096], ["Hf", 0.183, 0.3537, 0.8344], ["N", 0.858, 0.3478, 0.6994], ["Hf", 0.8554, 0.0027, 0.6748], ["O", 0.9893, 0.9832, 0.9612], ["Hf", 0.0841, 0.6422, 0.8398], ["O", 0.9681, 0.1755, 0.6987], ["O", 0.8023, 0.8424, 0.7036], ["O", 0.4542, 0.66, 0.7778], ["Hf", 0.8507, 0.5035, 0.9319], ["O", 0.5036, 0.0043, 0.9568], ["O", 0.1748, 0.3515, 0.962], ["Hf", 0.3278, 0.0122, 0.9334], ["Hf", 0.4236, 0.7659, 0.7325], ["O", 0.8854, 0.0642, 0.752], ["O", 0.6083, 0.9325, 0.7453], ["O", 0.6684, 0.5051, 0.695], ["Hf", 0.3205, 0.4913, 0.9372], ["O", 0.7408, 0.7145, 0.7732], ["N", 0.6695, 0.8346, 0.9588], ["O", 0.8862, 0.2092, 0.8019], ["O", 0.9983, 0.503, 0.648], ["Hf", 0.0638, 0.0904, 0.886], ["Hf", 0.1652, 0.6683, 0.9362], ["Hf", 0.0561, 0.2242, 0.7717], ["O", 0.2312, 0.2373, 0.8633], ["Hf", 0.3802, 0.2604, 0.7345], ["O", 0.6915, 0.2081, 0.7606], ["Hf", 0.516, 0.845, 0.9332], ["Hf", 0.7971, 0.1399, 0.8395], ["N", 0.5066, 0.5103, 0.9584], ["Mg", 0.5156, 0.0334, 0.7666], ["O", 0.1782, 0.3603, 0.6482], ["O", 0.4993, 0.5102, 0.6498], ["O", 0.3638, 0.8462, 0.9049], ["O", 0.3043, 0.7587, 0.8321], ["N", 0.1819, 0.8467, 0.957]]}, "structure_after_r2scan": {"lattice_angstrom": [[9.567, 5.524, 0.0], [-9.567, 5.524, 0.0], [0.0, 0.0, 46.056]], "sites_fractional": [["Ga", 0.9979, 0.5, 0.6077], ["Ga", 0.1669, 0.8336, 0.6103], ["Ga", 0.9997, 0.9997, 0.6097], ["Ga", 0.1673, 0.3337, 0.6084], ["Ga", 0.3322, 0.6659, 0.6099], ["Ga", 0.3314, 0.1635, 0.6087], ["Ga", 0.4991, 0.5015, 0.6083], ["Ga", 0.6673, 0.8337, 0.6094], ["Ga", 0.4974, 0.0007, 0.6102], ["Ga", 0.6678, 0.3343, 0.6098], ["Ga", 0.832, 0.6675, 0.6106], ["Ga", 0.8322, 0.1642, 0.6067], ["N", 0.1668, 0.6671, 0.5957], ["N", 0.3322, 0.9985, 0.5951], ["N", 0.1665, 0.1665, 0.5955], ["N", 0.3334, 0.5013, 0.595], ["N", 0.4998, 0.834, 0.5964], ["N", 0.4984, 0.3336, 0.5957], ["N", 0.6661, 0.6674, 0.5956], ["N", 0.8321, 0.9974, 0.5946], ["N", 0.6646, 0.1655, 0.5952], ["N", 0.8325, 0.5023, 0.595], ["N", 0.9999, 0.8324, 0.5963], ["N", 0.9997, 0.3333, 0.5947], ["Ga", 0.1671, 0.6673, 0.5532], ["Ga", 0.3332, 0.9995, 0.553], ["Ga", 0.1666, 0.1665, 0.553], ["Ga", 0.3335, 0.5006, 0.5528], ["Ga", 0.5001, 0.8337, 0.5535], ["Ga", 0.4999, 0.3333, 0.5531], ["Ga", 0.6671, 0.667, 0.553], ["Ga", 0.8332, 0.9992, 0.5526], ["Ga", 0.6657, 0.1664, 0.5529], ["Ga", 0.8329, 0.5006, 0.5529], ["Ga", 0.0001, 0.8329, 0.5536], ["Ga", 0.0002, 0.3336, 0.5525], ["N", 0.0, 0.5, 0.5389], ["N", 0.1667, 0.8333, 0.5389], ["N", 0.0, 0.0, 0.5389], ["N", 0.1667, 0.3333, 0.5389], ["N", 0.3333, 0.6667, 0.5389], ["N", 0.3333, 0.1667, 0.5389], ["N", 0.5, 0.5, 0.5389], ["N", 0.6667, 0.8333, 0.5389], ["N", 0.5, 0.0, 0.5389], ["N", 0.6667, 0.3333, 0.5389], ["N", 0.8333, 0.6667, 0.5389], ["N", 0.8333, 0.1667, 0.5389], ["Ga", 0.0, 0.5, 0.4964], ["Ga", 0.1667, 0.8333, 0.4964], ["Ga", 0.0, 0.0, 0.4964], ["Ga", 0.1667, 0.3333, 0.4964], ["Ga", 0.3333, 0.6667, 0.4964], ["Ga", 0.3333, 0.1667, 0.4964], ["Ga", 0.5, 0.5, 0.4964], ["Ga", 0.6667, 0.8333, 0.4964], ["Ga", 0.5, 0.0, 0.4964], ["Ga", 0.6667, 0.3333, 0.4964], ["Ga", 0.8333, 0.6667, 0.4964], ["Ga", 0.8333, 0.1667, 0.4964], ["N", 0.1667, 0.6667, 0.4825], ["N", 0.3333, 1.0, 0.4825], ["N", 0.1667, 0.1667, 0.4825], ["N", 0.3333, 0.5, 0.4825], ["N", 0.5, 0.8333, 0.4825], ["N", 0.5, 0.3333, 0.4825], ["N", 0.6667, 0.6667, 0.4825], ["N", 0.8333, 1.0, 0.4825], ["N", 0.6667, 0.1667, 0.4825], ["N", 0.8333, 0.5, 0.4825], ["N", 0.0, 0.8333, 0.4825], ["N", 1.0, 0.3333, 0.4825], ["Ga", 0.1667, 0.6667, 0.44], ["Ga", 0.3333, 1.0, 0.44], ["Ga", 0.1667, 0.1667, 0.44], ["Ga", 0.3333, 0.5, 0.44], ["Ga", 0.5, 0.8333, 0.44], ["Ga", 0.5, 0.3333, 0.44], ["Ga", 0.6667, 0.6667, 0.44], ["Ga", 0.8333, 1.0, 0.44], ["Ga", 0.6667, 0.1667, 0.44], ["Ga", 0.8333, 0.5, 0.44], ["Ga", 0.0, 0.8333, 0.44], ["Ga", 1.0, 0.3333, 0.44], ["N", 0.0, 0.5, 0.4261], ["N", 0.1667, 0.8333, 0.4261], ["N", 0.0, 0.0, 0.4261], ["N", 0.1667, 0.3333, 0.4261], ["N", 0.3333, 0.6667, 0.4261], ["N", 0.3333, 0.1667, 0.4261], ["N", 0.5, 0.5, 0.4261], ["N", 0.6667, 0.8333, 0.4261], ["N", 0.5, 0.0, 0.4261], ["N", 0.6667, 0.3333, 0.4261], ["N", 0.8333, 0.6667, 0.4261], ["N", 0.8333, 0.1667, 0.4261], ["Ga", 0.0, 0.5, 0.3836], ["Ga", 0.1667, 0.8333, 0.3836], ["Ga", 0.0, 0.0, 0.3836], ["Ga", 0.1667, 0.3333, 0.3836], ["Ga", 0.3333, 0.6667, 0.3836], ["Ga", 0.3333, 0.1667, 0.3836], ["Ga", 0.5, 0.5, 0.3836], ["Ga", 0.6667, 0.8333, 0.3836], ["Ga", 0.5, 0.0, 0.3836], ["Ga", 0.6667, 0.3333, 0.3836], ["Ga", 0.8333, 0.6667, 0.3836], ["Ga", 0.8333, 0.1667, 0.3836], ["N", 0.1667, 0.6667, 0.3697], ["N", 0.3333, 1.0, 0.3697], ["N", 0.1667, 0.1667, 0.3697], ["N", 0.3333, 0.5, 0.3697], ["N", 0.5, 0.8333, 0.3697], ["N", 0.5, 0.3333, 0.3697], ["N", 0.6667, 0.6667, 0.3697], ["N", 0.8333, 1.0, 0.3697], ["N", 0.6667, 0.1667, 0.3697], ["N", 0.8333, 0.5, 0.3697], ["N", 0.0, 0.8333, 0.3697], ["N", 1.0, 0.3333, 0.3697], ["H", 0.3333, 1.0, 0.3476], ["H", 0.1667, 0.1667, 0.3476], ["H", 0.3333, 0.5, 0.3476], ["H", 0.5, 0.8333, 0.3476], ["H", 0.6667, 0.6667, 0.3476], ["H", 0.6667, 0.1667, 0.3476], ["H", 0.8333, 0.5, 0.3476], ["H", 0.0, 0.8333, 0.3476], ["H", 1.0, 0.3333, 0.3476], ["Ga", 0.0018, 0.5024, 0.9998], ["Ga", 0.1683, 0.8333, 0.9982], ["Ga", 0.0005, 0.9973, 0.0006], ["Ga", 0.1679, 0.3342, 0.0019], ["Ga", 0.335, 0.667, 0.9986], ["Ga", 0.3345, 0.1665, 0.0007], ["Ga", 0.5014, 0.5027, 0.9994], ["Ga", 0.6666, 0.8323, 0.9998], ["Ga", 0.4994, 0.9994, 0.9991], ["Ga", 0.6682, 0.3345, 0.9999], ["Ga", 0.8352, 0.6672, 0.9996], ["Ga", 0.8337, 0.1672, 0.0015], ["N", 0.17, 0.6685, 0.0138], ["N", 0.3347, 0.0002, 0.0136], ["N", 0.1677, 0.1658, 0.0137], ["N", 0.3357, 0.5021, 0.0143], ["N", 0.5006, 0.8346, 0.0134], ["N", 0.5015, 0.3346, 0.0135], ["N", 0.6691, 0.6672, 0.0139], ["N", 0.8336, 0.9996, 0.0142], ["N", 0.665, 0.1666, 0.0133], ["N", 0.8328, 0.5002, 0.0138], ["N", 0.0018, 0.8311, 0.0138], ["N", 0.0003, 0.3342, 0.0145], ["Ga", 0.1676, 0.6673, 0.0558], ["Ga", 0.3333, 0.9993, 0.056], ["Ga", 0.1668, 0.1664, 0.0564], ["Ga", 0.3342, 0.5012, 0.0563], ["Ga", 0.4998, 0.8333, 0.0559], ["Ga", 0.5004, 0.334, 0.0561], ["Ga", 0.6672, 0.6668, 0.0561], ["Ga", 0.8331, 0.9995, 0.0564], ["Ga", 0.6658, 0.1664, 0.0562], ["Ga", 0.8334, 0.5003, 0.0562], ["Ga", 0.0005, 0.8325, 0.0561], ["Ga", 0.0001, 0.334, 0.0566], ["N", 0.0, 0.5, 0.0703], ["N", 0.1667, 0.8333, 0.0703], ["N", 0.0, 0.0, 0.0703], ["N", 0.1667, 0.3333, 0.0703], ["N", 0.3333, 0.6667, 0.0703], ["N", 0.3333, 0.1667, 0.0703], ["N", 0.5, 0.5, 0.0703], ["N", 0.6667, 0.8333, 0.0703], ["N", 0.5, 0.0, 0.0703], ["N", 0.6667, 0.3333, 0.0703], ["N", 0.8333, 0.6667, 0.0703], ["N", 0.8333, 0.1667, 0.0703], ["Ga", 0.0, 0.5, 0.1128], ["Ga", 0.1667, 0.8333, 0.1128], ["Ga", 0.0, 0.0, 0.1128], ["Ga", 0.1667, 0.3333, 0.1128], ["Ga", 0.3333, 0.6667, 0.1128], ["Ga", 0.3333, 0.1667, 0.1128], ["Ga", 0.5, 0.5, 0.1128], ["Ga", 0.6667, 0.8333, 0.1128], ["Ga", 0.5, 0.0, 0.1128], ["Ga", 0.6667, 0.3333, 0.1128], ["Ga", 0.8333, 0.6667, 0.1128], ["Ga", 0.8333, 0.1667, 0.1128], ["N", 0.1667, 0.6667, 0.1267], ["N", 0.3333, 1.0, 0.1267], ["N", 0.1667, 0.1667, 0.1267], ["N", 0.3333, 0.5, 0.1267], ["N", 0.5, 0.8333, 0.1267], ["N", 0.5, 0.3333, 0.1267], ["N", 0.6667, 0.6667, 0.1267], ["N", 0.8333, 1.0, 0.1267], ["N", 0.6667, 0.1667, 0.1267], ["N", 0.8333, 0.5, 0.1267], ["N", 0.0, 0.8333, 0.1267], ["N", 1.0, 0.3333, 0.1267], ["Ga", 0.1667, 0.6667, 0.1692], ["Ga", 0.3333, 1.0, 0.1692], ["Ga", 0.1667, 0.1667, 0.1692], ["Ga", 0.3333, 0.5, 0.1692], ["Ga", 0.5, 0.8333, 0.1692], ["Ga", 0.5, 0.3333, 0.1692], ["Ga", 0.6667, 0.6667, 0.1692], ["Ga", 0.8333, 1.0, 0.1692], ["Ga", 0.6667, 0.1667, 0.1692], ["Ga", 0.8333, 0.5, 0.1692], ["Ga", 0.0, 0.8333, 0.1692], ["Ga", 1.0, 0.3333, 0.1692], ["N", 0.0, 0.5, 0.1831], ["N", 0.1667, 0.8333, 0.1831], ["N", 0.0, 0.0, 0.1831], ["N", 0.1667, 0.3333, 0.1831], ["N", 0.3333, 0.6667, 0.1831], ["N", 0.3333, 0.1667, 0.1831], ["N", 0.5, 0.5, 0.1831], ["N", 0.6667, 0.8333, 0.1831], ["N", 0.5, 0.0, 0.1831], ["N", 0.6667, 0.3333, 0.1831], ["N", 0.8333, 0.6667, 0.1831], ["N", 0.8333, 0.1667, 0.1831], ["Ga", 0.0, 0.5, 0.2256], ["Ga", 0.1667, 0.8333, 0.2256], ["Ga", 0.0, 0.0, 0.2256], ["Ga", 0.1667, 0.3333, 0.2256], ["Ga", 0.3333, 0.6667, 0.2256], ["Ga", 0.3333, 0.1667, 0.2256], ["Ga", 0.5, 0.5, 0.2256], ["Ga", 0.6667, 0.8333, 0.2256], ["Ga", 0.5, 0.0, 0.2256], ["Ga", 0.6667, 0.3333, 0.2256], ["Ga", 0.8333, 0.6667, 0.2256], ["Ga", 0.8333, 0.1667, 0.2256], ["N", 0.1667, 0.6667, 0.2395], ["N", 0.3333, 1.0, 0.2395], ["N", 0.1667, 0.1667, 0.2395], ["N", 0.3333, 0.5, 0.2395], ["N", 0.5, 0.8333, 0.2395], ["N", 0.5, 0.3333, 0.2395], ["N", 0.6667, 0.6667, 0.2395], ["N", 0.8333, 1.0, 0.2395], ["N", 0.6667, 0.1667, 0.2395], ["N", 0.8333, 0.5, 0.2395], ["N", 0.0, 0.8333, 0.2395], ["N", 1.0, 0.3333, 0.2395], ["H", 0.3333, 1.0, 0.2616], ["H", 0.1667, 0.1667, 0.2616], ["H", 0.3333, 0.5, 0.2616], ["H", 0.5, 0.8333, 0.2616], ["H", 0.6667, 0.6667, 0.2616], ["H", 0.6667, 0.1667, 0.2616], ["H", 0.8333, 0.5, 0.2616], ["H", 0.0, 0.8333, 0.2616], ["H", 1.0, 0.3333, 0.2616], ["O", 0.9031, 0.4954, 0.8634], ["O", 0.3435, 0.1549, 0.6491], ["Hf", 0.3557, 0.1312, 0.8692], ["O", 0.37, 0.098, 0.7613], ["N", 0.7105, 0.477, 0.8037], ["Mg", 0.9958, 0.3905, 0.8826], ["Hf", 0.8885, 0.658, 0.7859], ["O", 0.3752, 0.3764, 0.908], ["O", 0.1809, 0.2035, 0.7472], ["O", 0.1736, 0.4056, 0.7928], ["Hf", 0.6737, 0.6731, 0.9344], ["N", 0.4861, 0.6671, 0.7001], ["O", 0.8454, 0.3309, 0.9133], ["N", 0.1955, 0.0217, 0.9014], ["Hf", 0.0591, 0.9502, 0.8184], ["Hf", 0.4422, 0.8596, 0.8623], ["Hf", 0.7312, 0.8117, 0.8706], ["Hf", 0.4986, 0.3253, 0.6707], ["O", 0.832, 0.1662, 0.9612], ["O", 0.9834, 0.0007, 0.6486], ["O", 0.2027, 0.5832, 0.7455], ["O", 0.6755, 0.0046, 0.9139], ["O", 0.6727, 0.6165, 0.8554], ["O", 0.49, 0.1717, 0.9106], ["O", 0.8089, 0.654, 0.6506], ["O", 0.9641, 0.2153, 0.86], ["Hf", 0.8318, 0.5025, 0.6751], ["N", 0.04, 0.8681, 0.7771], ["Hf", 0.4754, 0.4934, 0.8719], ["O", 0.6693, 0.831, 0.6508], ["O", 0.9469, 0.3185, 0.7532], ["N", 0.643, 0.9162, 0.8494], ["Mg", 0.1679, 0.6693, 0.6714], ["O", 0.3492, 0.8336, 0.6991], ["Hf", 0.3186, 0.9895, 0.678], ["O", 0.8365, 0.1616, 0.6472], ["Mg", 0.5042, 0.8427, 0.6715], ["O", 0.6692, 0.3358, 0.9581], ["O", 0.4955, 0.0018, 0.6509], ["Mg", 0.67, 0.1654, 0.6684], ["O", 0.4723, 0.1804, 0.7], ["Hf", 0.6601, 0.6707, 0.6801], ["O", 0.5164, 0.3358, 0.861], ["Hf", 0.2071, 0.915, 0.7519], ["Hf", 0.3278, 0.4991, 0.6775], ["Hf", 0.5022, 0.3365, 0.9355], ["N", 0.341, 0.6695, 0.9565], ["O", 0.7236, 0.2691, 0.8313], ["N", 0.8451, 0.8578, 0.909], ["N", 0.5332, 0.6819, 0.8998], ["O", 0.1379, 0.4842, 0.8512], ["Hf", 0.7167, 0.444, 0.8459], ["O", 0.6683, 0.4975, 0.9121], ["O", 0.8748, 0.5189, 0.755], ["Mg", 0.7452, 0.8516, 0.7471], ["Hf", 0.2468, 0.6291, 0.7884], ["O", 0.2358, 0.0137, 0.8363], ["O", 0.6805, 0.0238, 0.6933], ["O", 0.1514, 0.4885, 0.6941], ["O", 0.9631, 0.7354, 0.8289], ["Hf", 0.5407, 0.5436, 0.7896], ["O", 0.3948, 0.4797, 0.8318], ["O", 0.4689, 0.0402, 0.858], ["O", 0.4737, 0.4047, 0.7603], ["O", 0.3581, 0.3521, 0.6978], ["Hf", 0.8434, 0.0071, 0.9384], ["Mg", 0.9984, 0.3276, 0.9412], ["Hf", 0.8161, 0.3488, 0.7874], ["Hf", 0.0076, 0.4957, 0.728], ["O", 0.0016, 0.1694, 0.9157], ["N", 0.3203, 0.8259, 0.7668], ["O", 0.1875, 0.8379, 0.6503], ["O", 0.0041, 0.6634, 0.9124], ["O", 0.2071, 0.9864, 0.7118], ["N", 0.6702, 0.3359, 0.6503], ["Mg", 0.0027, 0.8359, 0.9345], ["Hf", 0.7769, 0.1403, 0.7298], ["O", 0.0085, 0.6337, 0.6992], ["O", 0.3552, 0.1685, 0.9599], ["O", 0.8306, 0.6621, 0.9579], ["O", 0.1567, 0.4882, 0.9132], ["N", 0.9993, 0.5085, 0.9594], ["Mg", 0.6748, 0.1687, 0.933], ["Hf", 0.9935, 0.3226, 0.6716], ["O", 0.3346, 0.6641, 0.6503], ["N", 0.0257, 0.5551, 0.8006], ["O", 0.9272, 0.9464, 0.8524], ["O", 0.0826, 0.144, 0.8092], ["Hf", 0.1687, 0.3387, 0.8335], ["N", 0.8466, 0.3389, 0.6991], ["Hf", 0.8482, 0.9952, 0.6757], ["O", 0.9822, 0.9768, 0.9613], ["Hf", 0.0709, 0.6314, 0.84], ["O", 0.9591, 0.1683, 0.6991], ["O", 0.7927, 0.8335, 0.7042], ["O", 0.4395, 0.6464, 0.7759], ["Hf", 0.845, 0.4961, 0.9312], ["O", 0.4997, 0.9987, 0.9571], ["O", 0.1706, 0.3466, 0.9619], ["Hf", 0.3212, 0.005, 0.9329], ["Hf", 0.4109, 0.7508, 0.7337], ["O", 0.8697, 0.0509, 0.7522], ["O", 0.5937, 0.9216, 0.7456], ["O", 0.6619, 0.4992, 0.695], ["Hf", 0.3155, 0.4854, 0.9368], ["O", 0.7241, 0.7017, 0.7748], ["N", 0.664, 0.8276, 0.9584], ["O", 0.8693, 0.195, 0.8019], ["O", 0.9923, 0.4982, 0.6483], ["Hf", 0.0539, 0.0796, 0.8854], ["Hf", 0.1602, 0.6623, 0.9361], ["Hf", 0.0406, 0.2109, 0.7715], ["O", 0.2235, 0.2301, 0.863], ["Hf", 0.3624, 0.2433, 0.7347], ["O", 0.6762, 0.1965, 0.761], ["Hf", 0.5102, 0.8397, 0.9334], ["Hf", 0.783, 0.1282, 0.8395], ["N", 0.501, 0.5027, 0.958], ["Mg", 0.5009, 0.0214, 0.7676], ["O", 0.1695, 0.3537, 0.6482], ["O", 0.491, 0.5022, 0.65], ["O", 0.3549, 0.8388, 0.9056], ["O", 0.2912, 0.7453, 0.8327], ["N", 0.1768, 0.8415, 0.957]]}, "definitions": "The barrier for holes is the channel's valence edge less the insulator's, and that for electrons is the insulator's conduction edge less the channel's. By our own rule, the glass's valence edge passes over one filled level for every 20 anions, which in oxides usually puts it 0.2 to 0.7 eV under the highest, and with nitrogen can put it further. Its conduction edge passes over up to as many empty levels that are spread over fewer than ten atoms.", "run_times": ["r²SCAN and HSE06 on the channel's crystal (4 atoms): 11 s on 16 vCPUs (Intel Xeon).", "melt, quench and vibrations of the glass with PET-MAD, 6 runs (105 atoms): 2,338 to 2,415 s each on 4 vCPUs (AMD EPYC).", "r²SCAN relaxation of the glass in the DFT code, 6 runs (105 atoms): 287 to 803 s each on 16 vCPUs (Intel Xeon).", "levels of the glass in the DFT code, once with HSE06 and twice with dielectric-dependent PBE0, 6 runs (105 atoms): 894 to 1,557 s each on 16 vCPUs (Intel Xeon).", "melt and quench of the insulator on the channel with PET-MAD, 10 runs (292 atoms): 609 to 1,694 s each on 16 vCPUs (AMD EPYC, Intel Xeon).", "r²SCAN relaxation of the stack in the DFT code, 10 runs (382 atoms): 491 to 1,454 s each on 16 vCPUs (Intel Xeon)."]}